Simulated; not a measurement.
{"formula": "NbPt8Ga2", "space_group": "C2/m", "property": "plasma frequency and Fermi velocity", "method": {"name": "r²SCAN", "program": "The DFT code and BoltzTraP2 26.3.1", "known_error": "In our tests on 28 metals, its plasma frequencies missed the measured ones by 13% in the median and were mostly too high, most of all in the magnets Fe and FeSn, at 1.7 and 2.6 times the measured."}, "notes": ["BoltzTraP2 interpolated the bands from 914 irreducible k-points. The sums over the Fermi surface are at 300 K, without spin–orbit coupling. The plasma frequency is Drude's, unscreened. All electrons are taken to have one mean free path λ, which isn't calculated. Correlations that make electrons heavier are left out."], "values": {"plasma_frequency_eV": 2.97, "rms_fermi_velocity_1e5_m_per_s": 2.67, "resistivity_times_mean_free_path_1e-16_ohm_m2": 16.9, "lowest_plasma_frequency_eV": 2.69, "highest_plasma_frequency_eV": 3.12, "resistivity_times_mean_free_path_along_best_axis_1e-16_ohm_m2": 14.8, "resistivity_times_mean_free_path_along_worst_axis_1e-16_ohm_m2": 21.3}, "structure": {"cell": {"a": 14.106, "b": 4.017, "c": 6.379, "beta": 111.11}, "sites": [["Nb", "2a", 0, 0, 0], ["Pt", "4i", 0.1081, 0, 0.458], ["Pt", "4i", 0.1788, 0, 0.9321], ["Pt", "4i", 0.3552, 0, 0.8013], ["Pt", "4i", 0.4601, 0, 0.2718], ["Ga", "4i", 0.2874, 0, 0.347]], "relaxed_in": "r²SCAN", "starting_structure": "a calculated one from the Alexandria database"}, "ground_state": {"method": "r²SCAN", "program": "dft", "energy_above_hull_meV_per_atom": 69, "magnetic_order": "none"}, "notes_on_the_results": {"notes": ["The plasma frequency is 3.12 eV at 14° from c, 3.07 along b and 2.69 at 14° from the normal to the bc plane, with a root mean square of 2.97. On their own k-mesh, these sums have 0.72 states per eV and atom at the Fermi level.", "The resistivity times λ is 14.8 × 10⁻¹⁶ Ω m² along b, 15.8 at 17° from c and 21.3 at 17° from the normal to the bc plane, with a harmonic mean of 16.9."]}, "run_times": {"this_property": ["r²SCAN single point with band energies, 5 runs (11 atoms, 288 k-points): from 12 s (bands at 121 k-points) to 28 s (bands at 320 k-points) on 16 vCPUs, summing to 1.7 min.", "BoltzTraP2, band interpolation and Boltzmann transport, 3 runs (11 atoms, 6 bands): from 4 s (121 irreducible k-points) to 8 s (914 irreducible k-points) on 4 vCPUs (AMD EPYC), summing to 17 s.", "Together these used 29 vCPU-minutes."]}}